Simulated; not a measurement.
{"material": "Cu on InAlP₂(110)", "family": "semiconductors under one contact", "design": {"semiconductor": "InAlP2", "face": "(110)", "contact": "Cu"}, "name": "Cu on InAlP₂(110)", "semiconductor": "InAlP2", "semiconductor_face": "(110)", "contact": "Cu", "contact_structure": "fcc", "contact_space_group": "Fm-3m", "spin": "none, so any magnetic order is left out", "terminating_element": null, "segregated_element": null, "method": "Periodic cells of alternating semiconductor and contact, each with two interfaces and its own orientation of the contact, which takes the strain. The learned potential PET-MAD chose each cell's endings and arrangement. Our DFT code then relaxed all but the semiconductor's middle in r²SCAN (PAW, 480 eV). A barrier joins r²SCAN's Fermi level to the bulk's HSE06 band edges through the electrostatic potential in that middle, with spin–orbit coupling in the valence edge. It and the interface energy are means of the cell's two interfaces. The interface energy is against the bulk semiconductor and the strained contact, whose strain energy is the learned potential's, at the chemical potentials given, which are in the middle of any range that is left free, and against the pure element for any added atoms. That with no reservoir has each cell at the potentials that favour it least, of those that the two crystals allow with the difference between the two mixed elements held as given. A relaxation has settled once its forces are under 0.12 eV/Å and the next step promises under 0.03 eV, or once they are under 0.35 eV/Å and two steps have gained under 0.03 eV.", "check_against_measurements": {"summary": "The calculated electron barriers were compared with 84 published values, for cleanly laid metals and a few silicides on 16 semiconductors, and their difference between two semiconductors under one contact was 0.42 eV off (root mean square), or 0.38 eV without two partly finished cases. Diamond, SiC, GaN and ZnO were then set aside, as their barriers had been 0.6 to 1.2 eV off in separate checks of changing the contact, and on the other eleven it was 0.30 eV off, against 0.58 eV for predicting none, with barriers that were 0.16 eV too low on average, and nearly 0.4 eV on ZnS, ZnTe and CdTe. The difference between two contacts on one III–V crystal was worse than predicting none, and so was that between two nitrides or other such compounds on Si or Ge. On Ge, counting a later comparison, six of the seven contacts that were calculated under 0.35 eV measure 0.49 to 0.60. The ordered alloys, InAs, GaSb, AlSb, AlP, BP, BAs, BeTe, CdSe, the polar faces of CdS, compound contacts on any of these but Si and Ge, hole barriers, interface energies and the effect of changing the face are unchecked.", "properties": {"electron barrier": {"bar": "missed, with an error in a change of 0.42 eV, against a bar of 0.40 and 1.50 for predicting no change, once two partly finished cases are counted", "least_change_taken_as_resolved": "0.45 eV"}}, "failed": {"a barrier's change between two contacts on one III–V crystal": "an error in a change of 0.22 eV, against a bar of 0.40 and 0.17 for predicting no change", "a barrier's change between two nitrides or other such compounds on Si or Ge": "an error in a change of 0.36 eV, against a bar of 0.40 and 0.26 for predicting no change"}}, "notes": ["every interface is clean and at 0 K; the search lets the outer 3 to 4 Å of each crystal mix, which for a reactive metal can take up most or all of the contact, as that may be only 11 Å thick", "the search is short and can miss the lowest arrangement, and the barriers have no image lowering or band bending", "the k-mesh is shifted to leave out the zone's centre, so states at a band's very edge aren't sampled; a negative barrier means that the Fermi level lies in the band, and its size is rough", "VASP supplied the band edges' small steps from the k-mesh to the true extrema, and the spin–orbit shift", "the two mixed elements' chemical potentials differ as the energies of formation of InP and AlP do, or as nearly as the contact allows", "InAlP₂ is an ordered crystal, which stands for the alloy with equal parts"], "caution": "Some of these results are doubtful; see the notes after them.", "electron_barrier_eV": 1.11, "hole_barrier_eV": 1.12, "hse06_band_gap_eV": 2.23, "interface_energy_J_per_m2": 1.03, "interface_energy_with_no_reservoir_J_per_m2": 1.08, "values_are": "means over the cells", "cells_without_a_result": 0, "barrier_standard_error_eV": 0.07, "barrier_standard_error_is": "from the 0.14 eV by which such a contact's cells usually scatter", "chemical_potentials_against_the_elements_eV": {"In": -0.36, "Al": -1.1, "P": -0.36, "Cu": 0.0}, "cells": [{"contact_face": "(111)", "contact_strains_percent": [4.3, -1.2], "area_angstrom2": 91.3, "formula": "Al24Cu113In28P52", "electron_barrier_eV": 0.95, "hole_barrier_eV": 1.28, "interface_energy_J_per_m2": 1.0, "rough_electron_barriers_at_the_semiconductors_upper_and_lower_faces_from_the_field_in_its_middle_eV": [0.87, 1.02], "k_mesh": [4, 2, 1], "largest_force_eV_per_angstrom": 0.041, "relaxation_settled": true, "thickest_mixed_layer_angstrom": 0.0, "contact_atoms": 113, "contact_atoms_over_3.6_angstrom_from_the_semiconductors": 80, "structure_from_the_learned_potential": {"lattice_angstrom": [[4.012, 5.692, 0.0], [-12.035, 5.692, 0.0], [-5.156, -0.425, 40.674]], "species": ["Cu", "Cu", "Cu", "Cu", "Cu", "Cu", "Cu", "Cu", "Cu", "Cu", "Cu", "Cu", "Cu", "Cu", "Cu", "Cu", "Cu", "Cu", "Cu", "Cu", "Cu", "Cu", "Cu", "Cu", "Cu", "Cu", "Cu", "Cu", "Cu", "Cu", "Cu", "Cu", "P", "P", "P", "In", "In", "In", "In", "P", "P", "Al", "P", "Al", "P", "P", "Al", "Al", "In", "In", "In", "In", "P", "P", "P", "P", "Al", "P", "Al", "P", "Al", "P", "Al", "P", "In", "In", "In", "In", "P", "P", "P", "P", "Al", "P", "Al", "P", "Al", "P", "Al", "P", "In", "In", "In", "In", "P", "P", "P", "P", "Al", "P", "Al", "P", "Al", "P", "Al", "P", "In", "In", "In", "In", "P", "P", "P", "P", "Al", "P", "Al", "P", "Al", "P", "Al", "P", "P", "P", "P", "P", "In", "In", "In", "In", "Al", "P", "P", "Al", "Al", "Al", "P", "P", "In", "P", "In", "In", "P", "In", "P", "P", "Cu", "Cu", "Cu", "Cu", "Cu", "Cu", "Cu", "Cu", "Cu", "Cu", "Cu", "Cu", "Cu", "Cu", "Cu", "Cu", "Cu", "Cu", "Cu", "Cu", "Cu", "Cu", "Cu", "Cu", "Cu", "Cu", "Cu", "Cu", "Cu", "Cu", "Cu", "Cu", "Cu", "Cu", "Cu", "Cu", "Cu", "Cu", "Cu", "Cu", "Cu", "Cu", "Cu", "Cu", "Cu", "Cu", "Cu", "Cu", "Cu", "Cu", "Cu", "Cu", "Cu", "Cu", "Cu", "Cu", "Cu", "Cu", "Cu", "Cu", "Cu", "Cu", "Cu", "Cu", "Cu", "Cu", "Cu", "Cu", "Cu", "Cu", "Cu", "Cu", "Cu", "Cu", "Cu", "Cu", "Cu", "Cu", "Cu", "Cu", "Cu"], "cartesian_positions_angstrom": [[-7.539, 7.59, -16.321], [0.329, 3.069, -16.251], [-10.016, 6.899, -16.275], [-4.954, 8.368, -16.269], [-3.273, 6.566, -16.252], [-0.666, 7.3, -16.218], [-2.196, 2.385, -16.212], [-6.726, 10.179, -16.249], [-3.98, 4.114, -16.228], [-6.476, 3.404, -16.234], [-0.467, 0.57, -16.22], [-9.208, 9.48, -16.223], [1.069, 5.551, -16.192], [-1.466, 4.884, -16.183], [-5.773, 5.876, -16.185], [-8.249, 5.149, -16.179], [-6.533, 8.606, -14.417], [-2.17, 7.531, -14.333], [-8.972, 7.912, -14.33], [-1.093, 3.413, -14.254], [0.652, 1.586, -14.213], [-3.698, 2.635, -14.172], [1.382, 4.13, -14.181], [2.13, 6.661, -14.171], [-5.415, 4.431, -14.169], [-8.151, 10.556, -14.17], [-3.946, 9.273, -14.16], [-4.745, 6.911, -14.128], [-2.966, 5.17, -14.129], [-0.371, 5.867, -14.026], [-9.659, 5.456, -14.06], [-7.23, 6.155, -14.004], [-0.041, 4.422, -12.18], [-8.027, 4.786, -12.152], [-4.005, 4.507, -12.131], [-2.087, 2.708, -12.003], [-2.094, 8.635, -12.015], [-10.021, 8.434, -11.991], [-5.86, 8.512, -11.99], [-7.966, 10.015, -11.994], [-2.01, 7.017, -10.079], [-0.03, 5.664, -10.126], [-2.011, 1.218, -10.008], [-3.99, 5.686, -10.056], [-5.949, 7.013, -9.981], [-10.057, 6.976, -9.968], [-8.012, 11.325, -10.036], [-7.999, 5.78, -10.015], [-2.007, 2.83, -8.029], [-1.991, 8.539, -8.029], [-10.056, 8.57, -7.999], [-5.993, 8.575, -7.99], [-0.032, 4.422, -8.063], [-7.993, 4.424, -8.043], [-3.993, 4.399, -8.041], [-8.025, 10.082, -8.004], [-8.024, 5.692, -6.018], [-6.018, 6.986, -6.018], [-4.012, 5.692, -6.018], [-2.006, 6.986, -6.018], [-12.035, 5.692, -6.018], [-10.03, 6.986, -6.018], [0.0, 5.692, -6.018], [-2.006, 1.294, -6.018], [-6.018, 8.538, -4.012], [-6.018, 2.846, -4.012], [2.006, 2.846, -4.012], [-2.006, 2.846, -4.012], [-8.024, 4.398, -4.012], [-4.012, 4.398, -4.012], [-8.024, 10.09, -4.012], [0.0, 4.398, -4.012], [-8.024, 5.692, -2.006], [-6.018, 6.986, -2.006], [-4.012, 5.692, -2.006], [-2.006, 6.986, -2.006], [-12.035, 5.692, -2.006], [-10.03, 6.986, -2.006], [0.0, 5.692, -2.006], [-2.006, 1.294, -2.006], [-6.018, 8.538, 0.0], [-6.018, 2.846, 0.0], [2.006, 2.846, 0.0], [-2.006, 2.846, 0.0], [-8.024, 4.398, 0.0], [-4.012, 4.398, 0.0], [-8.024, 10.09, 0.0], [0.0, 4.398, 0.0], [-8.024, 5.692, 2.006], [-6.018, 6.986, 2.006], [-4.012, 5.692, 2.006], [-2.006, 6.986, 2.006], [-12.035, 5.692, 2.006], [-10.03, 6.986, 2.006], [0.0, 5.692, 2.006], [-2.006, 1.294, 2.006], [-6.018, 8.538, 4.012], [-6.018, 2.846, 4.012], [2.006, 2.846, 4.012], [-2.006, 2.846, 4.012], [-8.024, 4.398, 4.012], [-4.012, 4.398, 4.012], [-8.024, 10.09, 4.012], [0.0, 4.398, 4.012], [-8.024, 5.692, 6.018], [-6.018, 6.986, 6.018], [-4.012, 5.692, 6.018], [-2.006, 6.986, 6.018], [-12.035, 5.692, 6.018], [-10.03, 6.986, 6.018], [0.0, 5.692, 6.018], [-2.006, 1.294, 6.018], [-8.043, 4.375, 8.011], [-4.033, 4.393, 8.023], [0.045, 4.414, 8.043], [-8.048, 10.124, 8.061], [-1.987, 2.913, 7.973], [-6.058, 8.554, 8.01], [-2.022, 8.532, 8.017], [-10.013, 8.526, 8.027], [-4.066, 5.694, 10.021], [-6.095, 6.94, 9.963], [-2.015, 6.912, 9.97], [0.029, 5.716, 10.05], [-8.049, 5.582, 10.063], [-8.02, 11.404, 10.092], [-10.007, 6.948, 10.019], [-2.003, 1.39, 10.039], [-2.07, 3.169, 12.004], [-8.026, 4.279, 12.047], [-2.012, 8.289, 12.043], [-5.994, 8.311, 12.04], [-4.242, 4.579, 12.091], [-9.973, 8.376, 12.068], [0.186, 4.572, 12.154], [-7.988, 10.215, 12.192], [2.266, 6.17, 12.186], [-5.235, 5.722, 14.044], [-0.101, 0.294, 14.088], [-6.353, 9.995, 14.147], [-7.84, 5.038, 14.17], [-2.789, 6.476, 14.19], [-1.079, 4.612, 14.197], [-0.373, 7.124, 14.203], [-3.545, 3.919, 14.247], [1.326, 5.277, 14.231], [0.597, 2.766, 14.255], [-9.608, 6.79, 14.247], [-4.566, 8.23, 14.299], [-8.826, 9.2, 14.282], [-7.028, 7.437, 14.3], [-1.875, 2.002, 14.31], [-6.079, 3.262, 14.474], [-9.312, 5.277, 16.227], [-6.769, 5.943, 16.23], [-4.283, 6.712, 16.247], [-2.511, 4.938, 16.252], [-11.122, 7.01, 16.232], [-7.793, 10.244, 16.261], [2.461, 6.272, 16.259], [-3.317, 2.426, 16.273], [1.713, 3.82, 16.267], [-0.812, 3.133, 16.27], [-0.04, 5.625, 16.28], [-6.037, 8.513, 16.294], [-1.786, 7.397, 16.323], [-8.532, 7.74, 16.287], [-4.981, 4.271, 16.34], [-3.553, 9.224, 16.359], [-10.772, 5.584, 18.296], [-7.51, 8.784, 18.317], [-8.252, 6.283, 18.296], [-0.506, 1.659, 18.292], [2.767, 4.851, 18.31], [-10.03, 8.049, 18.289], [1.017, 6.651, 18.302], [0.256, 4.146, 18.304], [-4.745, 2.752, 18.338], [-1.482, 5.943, 18.33], [-2.254, 3.453, 18.31], [-6.481, 4.539, 18.357], [-3.241, 7.733, 18.34], [-3.966, 5.265, 18.341], [-5.006, 9.515, 18.35], [-5.748, 7.014, 18.293], [-0.199, 0.199, 20.341], [-8.979, 9.088, 20.348], [-9.72, 6.601, 20.343], [-1.951, 1.98, 20.345], [1.298, 5.173, 20.329], [0.553, 2.681, 20.341], [-0.436, 6.977, 20.36], [-1.203, 4.467, 20.348], [-6.201, 3.069, 20.386], [-2.932, 6.274, 20.382], [-3.701, 3.775, 20.372], [-7.959, 4.843, 20.378], [-4.702, 8.042, 20.373], [-5.439, 5.569, 20.38], [-6.475, 9.81, 20.365], [-7.209, 7.321, 20.346], [2.332, 6.175, 22.361], [1.6, 3.716, 22.388], [-11.18, 6.909, 22.389], [-3.39, 2.305, 22.405], [-0.168, 5.496, 22.369], [-0.9, 3.004, 22.386], [-1.89, 7.302, 22.42], [-2.65, 4.798, 22.404], [-3.649, 9.084, 22.421], [-4.382, 6.589, 22.428], [-5.154, 4.11, 22.426], [-9.449, 5.136, 22.399], [-6.166, 8.343, 22.409], [-6.911, 5.875, 22.414], [-7.938, 10.126, 22.405], [-8.668, 7.63, 22.387]]}, "structure_relaxed_in_r2scan": {"lattice_angstrom": [[4.012, 5.692, 0.0], [-12.035, 5.692, 0.0], [-5.179, -0.45, 40.652]], "species": ["Cu", "Cu", "Cu", "Cu", "Cu", "Cu", "Cu", "Cu", "Cu", "Cu", "Cu", "Cu", "Cu", "Cu", "Cu", "Cu", "Cu", "Cu", "Cu", "Cu", "Cu", "Cu", "Cu", "Cu", "Cu", "Cu", "Cu", "Cu", "Cu", "Cu", "Cu", "Cu", "P", "P", "P", "In", "In", "In", "In", "P", "P", "Al", "P", "Al", "P", "P", "Al", "Al", "In", "In", "In", "In", "P", "P", "P", "P", "Al", "P", "Al", "P", "Al", "P", "Al", "P", "In", "In", "In", "In", "P", "P", "P", "P", "Al", "P", "Al", "P", "Al", "P", "Al", "P", "In", "In", "In", "In", "P", "P", "P", "P", "Al", "P", "Al", "P", "Al", "P", "Al", "P", "In", "In", "In", "In", "P", "P", "P", "P", "Al", "P", "Al", "P", "Al", "P", "Al", "P", "P", "P", "P", "P", "In", "In", "In", "In", "Al", "P", "P", "Al", "Al", "Al", "P", "P", "In", "P", "In", "In", "P", "In", "P", "P", "Cu", "Cu", "Cu", "Cu", "Cu", "Cu", "Cu", "Cu", "Cu", "Cu", "Cu", "Cu", "Cu", "Cu", "Cu", "Cu", "Cu", "Cu", "Cu", "Cu", "Cu", "Cu", "Cu", "Cu", "Cu", "Cu", "Cu", "Cu", "Cu", "Cu", "Cu", "Cu", "Cu", "Cu", "Cu", "Cu", "Cu", "Cu", "Cu", "Cu", "Cu", "Cu", "Cu", "Cu", "Cu", "Cu", "Cu", "Cu", "Cu", "Cu", "Cu", "Cu", "Cu", "Cu", "Cu", "Cu", "Cu", "Cu", "Cu", "Cu", "Cu", "Cu", "Cu", "Cu", "Cu", "Cu", "Cu", "Cu", "Cu", "Cu", "Cu", "Cu", "Cu", "Cu", "Cu", "Cu", "Cu", "Cu", "Cu", "Cu", "Cu"], "cartesian_positions_angstrom": [[-7.552, 7.598, -16.32], [0.321, 3.073, -16.237], [-10.02, 6.908, -16.259], [-4.955, 8.372, -16.267], [-3.278, 6.57, -16.249], [-0.667, 7.309, -16.232], [-2.2, 2.387, -16.207], [-6.719, 10.188, -16.235], [-3.983, 4.125, -16.206], [-6.472, 3.414, -16.233], [-0.462, 0.578, -16.213], [-9.208, 9.493, -16.214], [1.068, 5.555, -16.186], [-1.466, 4.89, -16.167], [-5.773, 5.878, -16.182], [-8.252, 5.154, -16.168], [-6.534, 8.598, -14.421], [-2.173, 7.525, -14.34], [-8.972, 7.919, -14.326], [-1.11, 3.394, -14.246], [0.652, 1.584, -14.196], [-3.708, 2.617, -14.18], [1.375, 4.131, -14.18], [2.119, 6.641, -14.167], [-5.428, 4.426, -14.161], [-8.162, 10.557, -14.156], [-3.944, 9.271, -14.169], [-4.756, 6.899, -14.12], [-2.967, 5.17, -14.119], [-0.384, 5.868, -14.022], [-9.661, 5.463, -14.059], [-7.224, 6.16, -14.004], [-0.054, 4.424, -12.19], [-8.045, 4.781, -12.168], [-4.004, 4.501, -12.131], [-2.101, 2.678, -12.009], [-2.09, 8.608, -12.03], [-10.03, 8.427, -11.996], [-5.862, 8.467, -12.007], [-7.963, 10.001, -11.986], [-2.007, 7.013, -10.066], [-0.027, 5.658, -10.124], [-2.008, 1.209, -9.996], [-3.987, 5.682, -10.055], [-5.954, 6.996, -9.968], [-10.056, 6.967, -9.964], [-8.007, 11.322, -10.032], [-8.0, 5.768, -10.021], [-2.006, 2.83, -8.033], [-1.993, 8.539, -8.032], [-10.055, 8.565, -8.007], [-5.993, 8.571, -7.997], [-0.028, 4.416, -8.056], [-7.997, 4.421, -8.036], [-3.994, 4.396, -8.035], [-8.025, 10.077, -8.0], [-8.024, 5.692, -6.018], [-6.018, 6.986, -6.018], [-4.012, 5.692, -6.018], [-2.006, 6.986, -6.018], [-12.035, 5.692, -6.018], [-10.03, 6.986, -6.018], [0.0, 5.692, -6.018], [-2.006, 1.294, -6.018], [-6.018, 8.538, -4.012], [-6.018, 2.846, -4.012], [2.006, 2.846, -4.012], [-2.006, 2.846, -4.012], [-8.024, 4.398, -4.012], [-4.012, 4.398, -4.012], [-8.024, 10.09, -4.012], [0.0, 4.398, -4.012], [-8.024, 5.692, -2.006], [-6.018, 6.986, -2.006], [-4.012, 5.692, -2.006], [-2.006, 6.986, -2.006], [-12.035, 5.692, -2.006], [-10.03, 6.986, -2.006], [0.0, 5.692, -2.006], [-2.006, 1.294, -2.006], [-6.018, 8.538, 0.0], [-6.018, 2.846, 0.0], [2.006, 2.846, 0.0], [-2.006, 2.846, 0.0], [-8.024, 4.398, 0.0], [-4.012, 4.398, 0.0], [-8.024, 10.09, 0.0], [0.0, 4.398, 0.0], [-8.024, 5.692, 2.006], [-6.018, 6.986, 2.006], [-4.012, 5.692, 2.006], [-2.006, 6.986, 2.006], [-12.035, 5.692, 2.006], [-10.03, 6.986, 2.006], [0.0, 5.692, 2.006], [-2.006, 1.294, 2.006], [-6.018, 8.538, 4.012], [-6.018, 2.846, 4.012], [2.006, 2.846, 4.012], [-2.006, 2.846, 4.012], [-8.024, 4.398, 4.012], [-4.012, 4.398, 4.012], [-8.024, 10.09, 4.012], [0.0, 4.398, 4.012], [-8.024, 5.692, 6.018], [-6.018, 6.986, 6.018], [-4.012, 5.692, 6.018], [-2.006, 6.986, 6.018], [-12.035, 5.692, 6.018], [-10.03, 6.986, 6.018], [0.0, 5.692, 6.018], [-2.006, 1.294, 6.018], [-8.04, 4.373, 8.007], [-4.035, 4.387, 8.018], [0.037, 4.412, 8.036], [-8.043, 10.116, 8.051], [-1.989, 2.906, 7.984], [-6.053, 8.55, 8.014], [-2.023, 8.525, 8.027], [-10.017, 8.528, 8.03], [-4.069, 5.679, 10.024], [-6.086, 6.942, 9.962], [-2.024, 6.9, 9.972], [0.026, 5.711, 10.048], [-8.045, 5.594, 10.052], [-8.018, 11.391, 10.086], [-10.012, 6.948, 10.013], [-2.004, 1.374, 10.04], [-2.071, 3.193, 12.013], [-8.041, 4.298, 12.036], [-2.041, 8.283, 12.057], [-5.994, 8.31, 12.055], [-4.275, 4.556, 12.093], [-9.987, 8.373, 12.074], [0.184, 4.588, 12.157], [-7.992, 10.217, 12.202], [2.312, 6.238, 12.204], [-5.219, 5.731, 14.053], [-0.084, 0.312, 14.104], [-6.344, 9.997, 14.174], [-7.826, 5.052, 14.161], [-2.766, 6.494, 14.212], [-1.065, 4.63, 14.204], [-0.362, 7.131, 14.214], [-3.541, 3.927, 14.25], [1.356, 5.295, 14.22], [0.609, 2.771, 14.262], [-9.605, 6.786, 14.247], [-4.545, 8.224, 14.3], [-8.818, 9.196, 14.273], [-7.011, 7.444, 14.311], [-1.862, 2.032, 14.321], [-6.068, 3.258, 14.486], [-9.308, 5.278, 16.234], [-6.761, 5.944, 16.231], [-4.265, 6.718, 16.266], [-2.5, 4.939, 16.254], [-11.11, 7.009, 16.245], [-7.788, 10.243, 16.25], [2.465, 6.281, 16.264], [-3.312, 2.425, 16.287], [1.72, 3.832, 16.262], [-0.795, 3.138, 16.278], [-0.027, 5.625, 16.27], [-6.021, 8.518, 16.297], [-1.767, 7.399, 16.335], [-8.52, 7.746, 16.29], [-4.975, 4.281, 16.332], [-3.542, 9.226, 16.359], [-10.776, 5.584, 18.309], [-7.503, 8.785, 18.312], [-8.249, 6.275, 18.292], [-0.512, 1.657, 18.286], [2.772, 4.85, 18.31], [-10.028, 8.053, 18.283], [1.014, 6.646, 18.308], [0.262, 4.146, 18.303], [-4.748, 2.764, 18.342], [-1.475, 5.937, 18.328], [-2.252, 3.446, 18.311], [-6.482, 4.538, 18.362], [-3.234, 7.736, 18.343], [-3.961, 5.264, 18.345], [-5.007, 9.513, 18.35], [-5.749, 7.011, 18.291], [-0.207, 0.2, 20.339], [-8.982, 9.079, 20.338], [-9.717, 6.605, 20.338], [-1.954, 1.97, 20.35], [1.293, 5.163, 20.323], [0.541, 2.667, 20.33], [-0.438, 6.98, 20.358], [-1.207, 4.463, 20.337], [-6.208, 3.063, 20.39], [-2.932, 6.272, 20.369], [-3.7, 3.77, 20.375], [-7.965, 4.833, 20.378], [-4.709, 8.028, 20.365], [-5.443, 5.566, 20.374], [-6.483, 9.806, 20.359], [-7.219, 7.316, 20.337], [2.308, 6.157, 22.354], [1.589, 3.697, 22.365], [-11.196, 6.895, 22.38], [-3.4, 2.297, 22.407], [-0.175, 5.485, 22.36], [-0.911, 3.001, 22.38], [-1.902, 7.288, 22.408], [-2.656, 4.795, 22.391], [-3.668, 9.074, 22.417], [-4.385, 6.572, 22.414], [-5.168, 4.098, 22.414], [-9.464, 5.127, 22.385], [-6.173, 8.338, 22.393], [-6.928, 5.862, 22.401], [-7.955, 10.119, 22.388], [-8.673, 7.622, 22.384]]}}, {"contact_face": "(100)", "contact_strains_percent": [6.4, 0.7], "area_angstrom2": 68.5, "formula": "Al18Cu72In18P40", "electron_barrier_eV": 1.11, "hole_barrier_eV": 1.13, "interface_energy_J_per_m2": 1.02, "rough_electron_barriers_at_the_semiconductors_upper_and_lower_faces_from_the_field_in_its_middle_eV": [1.05, 1.17], "k_mesh": [6, 2, 1], "largest_force_eV_per_angstrom": 0.051, "relaxation_settled": true, "thickest_mixed_layer_angstrom": 0.6, "contact_atoms": 72, "contact_atoms_over_3.6_angstrom_from_the_semiconductors": 38, "structure_from_the_learned_potential": {"lattice_angstrom": [[0.0, 5.692, 0.0], [-12.035, 0.0, 0.0], [-4.468, -2.057, 37.061]], "species": ["Cu", "Cu", "Cu", "Cu", "Cu", "Cu", "Cu", "Cu", "Cu", "Cu", "P", "Cu", "Cu", "In", "Cu", "Cu", "In", "In", "P", "P", "P", "P", "P", "P", "Al", "Al", "Al", "In", "In", "In", "P", "P", "P", "Al", "P", "Al", "P", "Al", "P", "In", "In", "In", "P", "P", "P", "Al", "P", "Al", "P", "Al", "P", "In", "In", "In", "P", "P", "P", "Al", "P", "Al", "P", "Al", "P", "In", "In", "In", "P", "P", "P", "Al", "P", "Al", "P", "Al", "P", "P", "P", "P", "In", "In", "In", "Al", "Al", "Al", "P", "P", "P", "P", "Cu", "Cu", "P", "Cu", "Cu", "Cu", "Cu", "Cu", "Cu", "P", "Cu", "Cu", "Cu", "Cu", "Cu", "Cu", "Cu", "Cu", "Cu", "Cu", "Cu", "Cu", "Cu", "Cu", "Cu", "Cu", "Cu", "Cu", "Cu", "Cu", "Cu", "Cu", "Cu", "Cu", "Cu", "Cu", "Cu", "Cu", "Cu", "Cu", "Cu", "Cu", "Cu", "Cu", "Cu", "Cu", "Cu", "Cu", "Cu", "Cu", "Cu", "Cu", "Cu", "Cu", "Cu", "Cu", "Cu", "Cu", "Cu", "Cu"], "cartesian_positions_angstrom": [[-10.747, 2.518, -14.786], [-2.424, 3.593, -14.731], [-6.055, 4.681, -14.706], [-8.435, 3.679, -14.719], [-4.735, 2.446, -14.607], [-9.58, 0.298, -14.644], [-1.268, 1.382, -14.588], [-12.005, 4.724, -14.558], [-7.058, 1.602, -14.525], [-3.625, 5.836, -14.493], [-7.799, 5.481, -13.282], [-1.812, 5.22, -12.933], [-10.125, 4.045, -12.933], [-11.38, 1.061, -12.755], [-5.493, 0.489, -12.873], [-8.876, 1.878, -12.596], [-2.128, 2.503, -12.309], [-5.852, 2.938, -12.182], [-3.922, 4.693, -12.094], [-0.024, 4.269, -11.839], [-8.151, 4.004, -11.682], [-9.996, 1.294, -10.26], [-6.014, 1.233, -10.143], [-1.993, 1.337, -10.013], [-3.975, 5.723, -9.956], [-8.069, 5.627, -9.934], [-12.01, 5.672, -9.933], [-10.021, 2.783, -8.137], [-6.024, 2.798, -8.084], [-2.007, 2.882, -8.015], [-4.033, 4.38, -8.004], [-8.026, 4.354, -7.959], [-12.003, 4.371, -7.969], [-8.024, 0.0, -6.018], [-10.03, 1.294, -6.018], [-4.012, 0.0, -6.018], [-6.018, 1.294, -6.018], [-12.035, 0.0, -6.018], [-2.006, 1.294, -6.018], [-10.03, 2.846, -4.012], [-6.018, 2.846, -4.012], [-2.006, 2.846, -4.012], [-8.024, 4.398, -4.012], [-4.012, 4.398, -4.012], [-12.035, 4.398, -4.012], [-8.024, 0.0, -2.006], [-10.03, 1.294, -2.006], [-4.012, 0.0, -2.006], [-6.018, 1.294, -2.006], [-12.035, 0.0, -2.006], [-2.006, 1.294, -2.006], [-10.03, 2.846, 0.0], [-6.018, 2.846, 0.0], [-2.006, 2.846, 0.0], [-8.024, 4.398, 0.0], [-4.012, 4.398, 0.0], [-12.035, 4.398, 0.0], [-8.024, 0.0, 2.006], [-10.03, 1.294, 2.006], [-4.012, 0.0, 2.006], [-6.018, 1.294, 2.006], [-12.035, 0.0, 2.006], [-2.006, 1.294, 2.006], [-10.03, 2.846, 4.012], [-6.018, 2.846, 4.012], [-2.006, 2.846, 4.012], [-8.024, 4.398, 4.012], [-4.012, 4.398, 4.012], [-12.035, 4.398, 4.012], [-8.024, 0.0, 6.018], [-10.03, 1.294, 6.018], [-4.012, 0.0, 6.018], [-6.018, 1.294, 6.018], [-12.035, 0.0, 6.018], [-2.006, 1.294, 6.018], [-4.004, 4.342, 7.927], [-8.045, 4.387, 8.002], [-12.022, 4.36, 8.024], [-6.045, 2.85, 8.03], [-10.014, 2.824, 8.047], [-1.99, 2.81, 8.111], [-4.037, 5.686, 9.847], [-12.011, 5.679, 10.005], [-8.046, 5.59, 10.033], [-6.083, 1.259, 10.027], [-10.058, 1.357, 10.127], [-1.99, 1.274, 10.167], [-3.904, 4.041, 11.528], [-4.952, 2.141, 11.828], [-7.346, 1.861, 11.95], [-7.919, 4.158, 12.077], [-10.388, 2.721, 11.999], [-5.747, 5.312, 12.101], [-1.787, 3.868, 12.171], [-9.411, 0.368, 12.138], [-0.85, 1.544, 12.162], [-3.123, 0.472, 12.224], [-11.691, 4.811, 12.266], [-3.878, 4.434, 13.839], [-7.497, 5.654, 13.826], [-6.274, 3.337, 13.766], [-9.847, 4.382, 13.834], [-11.1, 0.965, 13.854], [-0.166, 3.223, 13.901], [-2.638, 2.17, 13.918], [-1.38, 5.556, 13.949], [-8.73, 2.164, 13.901], [-5.031, 1.056, 13.985], [-0.835, 1.594, 15.612], [-11.641, 4.983, 15.656], [-10.463, 2.699, 15.606], [-3.229, 0.432, 15.594], [-2.052, 3.863, 15.622], [-6.861, 1.616, 15.556], [-5.678, 4.986, 15.584], [-4.459, 2.774, 15.602], [-9.268, 0.439, 15.581], [-8.051, 3.882, 15.595], [-1.439, 5.587, 17.312], [-0.249, 3.287, 17.3], [-11.059, 1.024, 17.312], [-3.856, 4.452, 17.317], [-2.673, 2.152, 17.317], [-7.438, 5.586, 17.284], [-6.265, 3.283, 17.303], [-5.056, 1.014, 17.284], [-9.832, 4.424, 17.282], [-8.646, 2.146, 17.288], [-2.055, 3.885, 19.005], [-0.847, 1.616, 18.997], [-11.635, 4.995, 18.961], [-4.484, 2.723, 18.992], [-3.25, 0.449, 19.038], [-8.046, 3.844, 18.991], [-6.866, 1.574, 19.029], [-5.667, 4.996, 19.013], [-10.444, 2.734, 18.981], [-9.239, 0.432, 18.979], [-2.673, 2.213, 20.692], [-1.363, 5.589, 20.669], [-0.209, 3.348, 20.66], [-5.061, 1.014, 20.706], [-3.896, 4.403, 20.73], [-8.685, 2.139, 20.714], [-7.492, 5.504, 20.718], [-6.259, 3.294, 20.768], [-11.048, 0.999, 20.636], [-9.835, 4.413, 20.725]]}, "structure_relaxed_in_r2scan": {"lattice_angstrom": [[0.0, 5.692, 0.0], [-12.035, 0.0, 0.0], [-4.473, -2.056, 37.119]], "species": ["Cu", "Cu", "Cu", "Cu", "Cu", "Cu", "Cu", "Cu", "Cu", "Cu", "P", "Cu", "Cu", "In", "Cu", "Cu", "In", "In", "P", "P", "P", "P", "P", "P", "Al", "Al", "Al", "In", "In", "In", "P", "P", "P", "Al", "P", "Al", "P", "Al", "P", "In", "In", "In", "P", "P", "P", "Al", "P", "Al", "P", "Al", "P", "In", "In", "In", "P", "P", "P", "Al", "P", "Al", "P", "Al", "P", "In", "In", "In", "P", "P", "P", "Al", "P", "Al", "P", "Al", "P", "P", "P", "P", "In", "In", "In", "Al", "Al", "Al", "P", "P", "P", "P", "Cu", "Cu", "P", "Cu", "Cu", "Cu", "Cu", "Cu", "Cu", "P", "Cu", "Cu", "Cu", "Cu", "Cu", "Cu", "Cu", "Cu", "Cu", "Cu", "Cu", "Cu", "Cu", "Cu", "Cu", "Cu", "Cu", "Cu", "Cu", "Cu", "Cu", "Cu", "Cu", "Cu", "Cu", "Cu", "Cu", "Cu", "Cu", "Cu", "Cu", "Cu", "Cu", "Cu", "Cu", "Cu", "Cu", "Cu", "Cu", "Cu", "Cu", "Cu", "Cu", "Cu", "Cu", "Cu", "Cu", "Cu", "Cu", "Cu"], "cartesian_positions_angstrom": [[-10.739, 2.527, -14.81], [-2.397, 3.584, -14.768], [-6.063, 4.677, -14.737], [-8.425, 3.681, -14.745], [-4.74, 2.465, -14.631], [-9.584, 0.292, -14.668], [-1.263, 1.366, -14.608], [-12.011, 4.723, -14.592], [-7.064, 1.591, -14.595], [-3.611, 5.826, -14.564], [-7.794, 5.5, -13.283], [-1.848, 5.208, -12.97], [-10.12, 4.061, -12.967], [-11.372, 1.096, -12.753], [-5.451, 0.527, -12.996], [-8.83, 1.886, -12.643], [-2.108, 2.51, -12.31], [-5.82, 2.914, -12.148], [-3.952, 4.722, -12.085], [-0.028, 4.308, -11.881], [-8.145, 3.979, -11.717], [-10.011, 1.277, -10.245], [-6.024, 1.236, -10.097], [-2.006, 1.332, -10.002], [-3.985, 5.714, -9.933], [-8.072, 5.617, -9.951], [-12.021, 5.664, -9.924], [-10.022, 2.776, -8.135], [-6.029, 2.802, -8.068], [-2.01, 2.874, -8.01], [-4.033, 4.371, -7.99], [-8.031, 4.352, -7.965], [-12.011, 4.362, -7.965], [-8.024, 0.0, -6.018], [-10.03, 1.294, -6.018], [-4.012, 0.0, -6.018], [-6.018, 1.294, -6.018], [-12.035, 0.0, -6.018], [-2.006, 1.294, -6.018], [-10.03, 2.846, -4.012], [-6.018, 2.846, -4.012], [-2.006, 2.846, -4.012], [-8.024, 4.398, -4.012], [-4.012, 4.398, -4.012], [-12.035, 4.398, -4.012], [-8.024, 0.0, -2.006], [-10.03, 1.294, -2.006], [-4.012, 0.0, -2.006], [-6.018, 1.294, -2.006], [-12.035, 0.0, -2.006], [-2.006, 1.294, -2.006], [-10.03, 2.846, 0.0], [-6.018, 2.846, 0.0], [-2.006, 2.846, 0.0], [-8.024, 4.398, 0.0], [-4.012, 4.398, 0.0], [-12.035, 4.398, 0.0], [-8.024, 0.0, 2.006], [-10.03, 1.294, 2.006], [-4.012, 0.0, 2.006], [-6.018, 1.294, 2.006], [-12.035, 0.0, 2.006], [-2.006, 1.294, 2.006], [-10.03, 2.846, 4.012], [-6.018, 2.846, 4.012], [-2.006, 2.846, 4.012], [-8.024, 4.398, 4.012], [-4.012, 4.398, 4.012], [-12.035, 4.398, 4.012], [-8.024, 0.0, 6.018], [-10.03, 1.294, 6.018], [-4.012, 0.0, 6.018], [-6.018, 1.294, 6.018], [-12.035, 0.0, 6.018], [-2.006, 1.294, 6.018], [-4.003, 4.344, 7.925], [-8.048, 4.39, 8.001], [-12.022, 4.357, 8.016], [-6.047, 2.856, 8.029], [-10.01, 2.821, 8.047], [-1.991, 2.806, 8.104], [-4.032, 5.692, 9.84], [-12.024, 5.66, 9.997], [-8.044, 5.59, 10.029], [-6.081, 1.253, 10.017], [-10.076, 1.35, 10.136], [-1.989, 1.266, 10.167], [-3.899, 4.047, 11.509], [-4.953, 2.16, 11.822], [-7.326, 1.874, 11.961], [-7.899, 4.163, 12.065], [-10.383, 2.725, 11.99], [-5.74, 5.323, 12.112], [-1.796, 3.886, 12.189], [-9.374, 0.391, 12.142], [-0.892, 1.555, 12.176], [-3.154, 0.46, 12.266], [-11.674, 4.779, 12.244], [-3.878, 4.41, 13.848], [-7.484, 5.662, 13.838], [-6.276, 3.343, 13.767], [-9.836, 4.387, 13.814], [-11.095, 0.969, 13.822], [-0.176, 3.218, 13.902], [-2.642, 2.17, 13.927], [-1.381, 5.558, 13.952], [-8.742, 2.152, 13.902], [-5.039, 1.052, 13.981], [-0.829, 1.582, 15.606], [-11.624, 4.983, 15.637], [-10.462, 2.704, 15.584], [-3.236, 0.432, 15.597], [-2.044, 3.867, 15.622], [-6.858, 1.633, 15.558], [-5.69, 4.98, 15.583], [-4.466, 2.76, 15.608], [-9.278, 0.43, 15.572], [-8.053, 3.88, 15.581], [-1.426, 5.581, 17.309], [-0.242, 3.287, 17.296], [-11.055, 1.03, 17.313], [-3.859, 4.447, 17.314], [-2.663, 2.152, 17.32], [-7.442, 5.587, 17.279], [-6.266, 3.289, 17.315], [-5.055, 1.004, 17.297], [-9.834, 4.42, 17.275], [-8.65, 2.14, 17.288], [-2.061, 3.884, 19.024], [-0.847, 1.616, 19.005], [-11.626, 4.995, 18.979], [-4.479, 2.72, 19.0], [-3.244, 0.442, 19.041], [-8.04, 3.842, 19.002], [-6.858, 1.575, 19.034], [-5.67, 4.993, 19.025], [-10.436, 2.74, 18.988], [-9.239, 0.425, 18.988], [-2.668, 2.205, 20.71], [-1.355, 5.588, 20.696], [-0.212, 3.352, 20.684], [-5.052, 1.006, 20.726], [-3.896, 4.404, 20.764], [-8.687, 2.132, 20.734], [-7.489, 5.506, 20.743], [-6.246, 3.289, 20.79], [-11.049, 1.012, 20.653], [-9.828, 4.406, 20.753]]}}, {"contact_face": "(311)", "contact_strains_percent": [0.0, -4.3], "area_angstrom2": 91.3, "formula": "Al24Cu96In27P52", "electron_barrier_eV": 1.23, "hole_barrier_eV": 1.0, "interface_energy_J_per_m2": 1.01, "rough_electron_barriers_at_the_semiconductors_upper_and_lower_faces_from_the_field_in_its_middle_eV": [1.32, 1.13], "k_mesh": [4, 2, 1], "largest_force_eV_per_angstrom": 0.047, "relaxation_settled": true, "thickest_mixed_layer_angstrom": 1.2, "contact_atoms": 96, "contact_atoms_over_3.6_angstrom_from_the_semiconductors": 53, "structure_from_the_learned_potential": {"lattice_angstrom": [[-8.024, 0.0, 0.0], [-4.012, -11.384, 0.0], [-0.431, 0.601, 37.688]], "species": ["Cu", "Cu", "Cu", "Cu", "Cu", "Cu", "Cu", "Cu", "Cu", "Cu", "Cu", "Cu", "Cu", "Cu", "Cu", "Cu", "Cu", "Cu", "Cu", "Cu", "Cu", "Cu", "Cu", "Cu", "Cu", "Cu", "Cu", "Cu", "In", "In", "In", "In", "P", "P", "P", "P", "P", "P", "P", "Al", "P", "Al", "Al", "Al", "In", "In", "In", "In", "P", "P", "P", "P", "Al", "P", "Al", "P", "Al", "P", "Al", "P", "In", "In", "In", "In", "P", "P", "P", "P", "Al", "P", "Al", "P", "Al", "P", "Al", "P", "In", "In", "In", "In", "P", "P", "P", "P", "Al", "P", "Al", "P", "Al", "P", "Al", "P", "In", "In", "In", "In", "P", "P", "P", "P", "Al", "P", "Al", "P", "Al", "P", "Al", "P", "P", "P", "P", "P", "In", "In", "In", "In", "Al", "Al", "Al", "Al", "P", "P", "P", "P", "P", "P", "P", "P", "Cu", "In", "Cu", "Cu", "In", "Cu", "Cu", "Cu", "In", "Cu", "Cu", "Cu", "Cu", "Cu", "Cu", "Cu", "Cu", "Cu", "Cu", "Cu", "Cu", "Cu", "Cu", "Cu", "Cu", "Cu", "Cu", "Cu", "Cu", "Cu", "Cu", "Cu", "Cu", "Cu", "Cu", "Cu", "Cu", "Cu", "Cu", "Cu", "Cu", "Cu", "Cu", "Cu", "Cu", "Cu", "Cu", "Cu", "Cu", "Cu", "Cu", "Cu", "Cu", "Cu", "Cu", "Cu", "Cu", "Cu", "Cu", "Cu", "Cu", "Cu", "Cu", "Cu", "Cu", "Cu", "Cu", "Cu", "Cu", "Cu", "Cu"], "cartesian_positions_angstrom": [[-8.447, -2.627, -16.158], [-8.418, -7.692, -16.093], [-8.403, -5.141, -16.119], [-0.41, -0.114, -16.067], [-4.423, -1.362, -16.06], [-4.395, -9.011, -16.061], [-4.384, -6.424, -16.067], [-8.407, -10.226, -16.008], [-4.362, -3.919, -16.023], [-6.298, -2.722, -15.068], [-6.247, -7.637, -15.026], [-10.187, -6.414, -14.999], [-2.221, -1.308, -14.971], [-10.241, -9.05, -14.94], [-6.246, -5.166, -14.968], [-6.292, -0.236, -14.902], [-2.151, -3.857, -14.891], [-6.276, -10.088, -14.839], [-4.052, -7.818, -13.966], [-4.191, -2.601, -13.871], [-4.07, 0.012, -13.83], [-4.156, -10.412, -13.795], [-8.117, -8.623, -13.772], [-4.042, -5.177, -13.757], [-8.301, -2.438, -13.702], [-8.362, -5.077, -13.634], [-1.901, -0.394, -12.625], [-9.991, -7.293, -12.68], [-6.203, -3.757, -12.532], [-9.927, -10.016, -12.47], [-5.914, -8.615, -12.244], [-2.24, -3.446, -12.268], [-7.716, -0.777, -12.293], [-7.881, -6.783, -12.202], [-4.031, -6.694, -12.023], [-3.911, -1.291, -11.982], [-6.005, -10.066, -10.108], [-6.061, -4.382, -10.05], [-1.994, -4.458, -9.985], [-7.994, 0.002, -10.041], [-9.976, -10.142, -9.951], [-8.01, -5.779, -10.039], [-3.976, -0.062, -9.956], [-4.051, -5.669, -9.929], [-6.02, -8.568, -8.048], [-1.985, -2.858, -8.029], [-6.037, -2.823, -8.044], [-10.011, -8.501, -8.019], [-8.042, -1.286, -8.035], [-7.999, -6.997, -8.006], [-4.027, -7.01, -7.989], [-3.986, -1.336, -7.972], [-8.024, -5.692, -6.018], [-10.03, -10.09, -6.018], [-4.012, -5.692, -6.018], [-6.018, -10.09, -6.018], [-4.012, 0.0, -6.018], [-6.018, -4.398, -6.018], [-8.024, 0.0, -6.018], [-2.006, -4.398, -6.018], [-10.03, -8.538, -4.012], [-6.018, -8.538, -4.012], [-6.018, -2.846, -4.012], [-2.006, -2.846, -4.012], [-8.024, -6.986, -4.012], [-4.012, -6.986, -4.012], [-4.012, -1.294, -4.012], [-8.024, -1.294, -4.012], [-8.024, -5.692, -2.006], [-10.03, -10.09, -2.006], [-4.012, -5.692, -2.006], [-6.018, -10.09, -2.006], [-4.012, 0.0, -2.006], [-6.018, -4.398, -2.006], [-8.024, 0.0, -2.006], [-2.006, -4.398, -2.006], [-10.03, -8.538, 0.0], [-6.018, -8.538, 0.0], [-6.018, -2.846, 0.0], [-2.006, -2.846, 0.0], [-8.024, -6.986, 0.0], [-4.012, -6.986, 0.0], [-4.012, -1.294, 0.0], [-8.024, -1.294, 0.0], [-8.024, -5.692, 2.006], [-10.03, -10.09, 2.006], [-4.012, -5.692, 2.006], [-6.018, -10.09, 2.006], [-4.012, 0.0, 2.006], [-6.018, -4.398, 2.006], [-8.024, 0.0, 2.006], [-2.006, -4.398, 2.006], [-10.03, -8.538, 4.012], [-6.018, -8.538, 4.012], [-6.018, -2.846, 4.012], [-2.006, -2.846, 4.012], [-8.024, -6.986, 4.012], [-4.012, -6.986, 4.012], [-4.012, -1.294, 4.012], [-8.024, -1.294, 4.012], [-8.024, -5.692, 6.018], [-10.03, -10.09, 6.018], [-4.012, -5.692, 6.018], [-6.018, -10.09, 6.018], [-4.012, 0.0, 6.018], [-6.018, -4.398, 6.018], [-8.024, 0.0, 6.018], [-2.006, -4.398, 6.018], [-8.037, -1.378, 7.933], [-4.002, -1.371, 7.953], [-8.033, -6.971, 7.986], [-4.016, -6.967, 8.038], [-10.031, -8.516, 8.052], [-6.036, -8.523, 8.052], [-6.014, -2.894, 8.088], [-2.012, -2.93, 8.11], [-8.044, -0.048, 9.857], [-8.032, -5.589, 9.918], [-4.041, -0.19, 9.983], [-3.99, -5.603, 10.014], [-10.017, -10.2, 9.975], [-6.074, -10.194, 10.006], [-6.022, -4.343, 10.204], [-1.989, -4.285, 10.272], [-8.058, -7.153, 11.688], [-8.232, -1.176, 11.901], [-4.098, -1.68, 11.903], [-4.168, -7.011, 11.93], [-1.988, -2.78, 12.055], [-6.062, -8.881, 12.216], [-6.034, -3.277, 12.23], [-2.229, -0.199, 12.501], [-10.104, -9.574, 12.419], [-6.153, -5.811, 12.451], [-10.07, -6.934, 12.783], [-6.142, -0.898, 12.782], [-8.403, -4.626, 13.21], [-4.085, -10.947, 13.71], [-4.039, -3.239, 13.744], [-4.022, -5.733, 13.828], [-3.95, -8.342, 13.885], [-8.031, -2.171, 13.914], [-7.96, -9.696, 13.951], [-7.921, -7.138, 13.974], [-4.047, -0.743, 13.993], [-6.012, -4.526, 14.718], [-5.811, -9.628, 14.905], [-9.922, -10.868, 14.947], [-1.924, -3.335, 14.942], [-9.806, -8.369, 15.012], [-1.849, -0.792, 15.001], [-5.789, -7.054, 15.036], [-5.869, -2.073, 15.023], [-9.895, -5.837, 15.052], [-3.648, -7.102, 16.123], [-7.69, -5.825, 16.092], [-3.8, -4.549, 15.975], [-3.689, -9.625, 16.054], [-7.64, -8.367, 16.121], [-7.701, -0.778, 16.064], [-7.694, -10.898, 16.118], [-7.753, -3.325, 16.078], [-3.695, -2.056, 16.105], [-5.49, -8.365, 17.208], [-9.5, -7.112, 17.221], [-5.526, -5.818, 17.188], [-5.516, -10.879, 17.176], [-9.527, -9.633, 17.197], [-1.523, -2.039, 17.177], [-5.525, -0.775, 17.179], [-9.592, -4.573, 17.18], [-5.572, -3.32, 17.174], [-7.342, -9.63, 18.313], [-3.322, -8.373, 18.323], [-7.335, -7.102, 18.332], [-3.347, -0.775, 18.312], [-11.363, -10.89, 18.285], [-3.381, -3.312, 18.278], [-7.369, -2.024, 18.296], [-3.353, -5.838, 18.298], [-7.386, -4.575, 18.281], [-9.182, -10.901, 19.407], [-5.167, -9.623, 19.41], [-9.18, -8.388, 19.425], [-5.189, -2.042, 19.397], [-1.18, -0.751, 19.377], [-5.178, -4.571, 19.398], [-9.218, -3.292, 19.36], [-5.164, -7.101, 19.416], [-9.199, -5.841, 19.396], [-7.023, -0.776, 20.51], [-7.017, -10.864, 20.543], [-11.01, -9.666, 20.535], [-7.011, -3.315, 20.461], [-3.027, -2.026, 20.515], [-7.008, -5.82, 20.513], [-2.994, -4.557, 20.517], [-7.007, -8.363, 20.523], [-2.997, -7.122, 20.535]]}, "structure_relaxed_in_r2scan": {"lattice_angstrom": [[-8.024, 0.0, 0.0], [-4.012, -11.384, 0.0], [-0.44, 0.618, 37.706]], "species": ["Cu", "Cu", "Cu", "Cu", "Cu", "Cu", "Cu", "Cu", "Cu", "Cu", "Cu", "Cu", "Cu", "Cu", "Cu", "Cu", "Cu", "Cu", "Cu", "Cu", "Cu", "Cu", "Cu", "Cu", "Cu", "Cu", "Cu", "Cu", "In", "In", "In", "In", "P", "P", "P", "P", "P", "P", "P", "Al", "P", "Al", "Al", "Al", "In", "In", "In", "In", "P", "P", "P", "P", "Al", "P", "Al", "P", "Al", "P", "Al", "P", "In", "In", "In", "In", "P", "P", "P", "P", "Al", "P", "Al", "P", "Al", "P", "Al", "P", "In", "In", "In", "In", "P", "P", "P", "P", "Al", "P", "Al", "P", "Al", "P", "Al", "P", "In", "In", "In", "In", "P", "P", "P", "P", "Al", "P", "Al", "P", "Al", "P", "Al", "P", "P", "P", "P", "P", "In", "In", "In", "In", "Al", "Al", "Al", "Al", "P", "P", "P", "P", "P", "P", "P", "P", "Cu", "In", "Cu", "Cu", "In", "Cu", "Cu", "Cu", "In", "Cu", "Cu", "Cu", "Cu", "Cu", "Cu", "Cu", "Cu", "Cu", "Cu", "Cu", "Cu", "Cu", "Cu", "Cu", "Cu", "Cu", "Cu", "Cu", "Cu", "Cu", "Cu", "Cu", "Cu", "Cu", "Cu", "Cu", "Cu", "Cu", "Cu", "Cu", "Cu", "Cu", "Cu", "Cu", "Cu", "Cu", "Cu", "Cu", "Cu", "Cu", "Cu", "Cu", "Cu", "Cu", "Cu", "Cu", "Cu", "Cu", "Cu", "Cu", "Cu", "Cu", "Cu", "Cu", "Cu", "Cu", "Cu", "Cu", "Cu", "Cu", "Cu"], "cartesian_positions_angstrom": [[-8.424, -2.631, -16.168], [-8.403, -7.697, -16.11], [-8.396, -5.159, -16.133], [-0.411, -0.12, -16.089], [-4.415, -1.374, -16.078], [-4.391, -9.012, -16.066], [-4.376, -6.438, -16.061], [-8.392, -10.228, -16.032], [-4.349, -3.922, -16.031], [-6.27, -2.72, -15.07], [-6.234, -7.629, -15.016], [-10.178, -6.445, -14.997], [-2.218, -1.32, -15.01], [-10.224, -9.072, -14.964], [-6.241, -5.162, -14.968], [-6.29, -0.237, -14.946], [-2.122, -3.874, -14.904], [-6.268, -10.082, -14.829], [-4.022, -7.871, -13.944], [-4.144, -2.606, -13.871], [-4.083, 0.025, -13.862], [-4.164, -10.476, -13.798], [-8.126, -8.606, -13.778], [-4.031, -5.194, -13.78], [-8.288, -2.453, -13.704], [-8.357, -5.122, -13.633], [-1.924, -0.544, -12.654], [-9.997, -7.25, -12.646], [-6.186, -3.738, -12.528], [-9.95, -10.018, -12.482], [-5.92, -8.677, -12.265], [-2.232, -3.459, -12.273], [-7.749, -0.817, -12.255], [-7.879, -6.808, -12.178], [-4.07, -6.698, -12.041], [-4.0, -1.252, -12.001], [-6.011, -10.064, -10.087], [-6.061, -4.383, -10.054], [-2.004, -4.457, -9.982], [-8.008, 0.006, -10.014], [-9.991, -10.138, -9.957], [-8.014, -5.768, -10.027], [-3.985, -0.043, -9.952], [-4.056, -5.673, -9.93], [-6.025, -8.563, -8.04], [-1.993, -2.856, -8.024], [-6.038, -2.829, -8.045], [-10.02, -8.502, -8.027], [-8.043, -1.294, -8.024], [-8.008, -6.999, -8.004], [-4.031, -7.011, -7.987], [-3.996, -1.333, -7.98], [-8.024, -5.692, -6.018], [-10.03, -10.09, -6.018], [-4.012, -5.692, -6.018], [-6.018, -10.09, -6.018], [-4.012, 0.0, -6.018], [-6.018, -4.398, -6.018], [-8.024, 0.0, -6.018], [-2.006, -4.398, -6.018], [-10.03, -8.538, -4.012], [-6.018, -8.538, -4.012], [-6.018, -2.846, -4.012], [-2.006, -2.846, -4.012], [-8.024, -6.986, -4.012], [-4.012, -6.986, -4.012], [-4.012, -1.294, -4.012], [-8.024, -1.294, -4.012], [-8.024, -5.692, -2.006], [-10.03, -10.09, -2.006], [-4.012, -5.692, -2.006], [-6.018, -10.09, -2.006], [-4.012, 0.0, -2.006], [-6.018, -4.398, -2.006], [-8.024, 0.0, -2.006], [-2.006, -4.398, -2.006], [-10.03, -8.538, 0.0], [-6.018, -8.538, 0.0], [-6.018, -2.846, 0.0], [-2.006, -2.846, 0.0], [-8.024, -6.986, 0.0], [-4.012, -6.986, 0.0], [-4.012, -1.294, 0.0], [-8.024, -1.294, 0.0], [-8.024, -5.692, 2.006], [-10.03, -10.09, 2.006], [-4.012, -5.692, 2.006], [-6.018, -10.09, 2.006], [-4.012, 0.0, 2.006], [-6.018, -4.398, 2.006], [-8.024, 0.0, 2.006], [-2.006, -4.398, 2.006], [-10.03, -8.538, 4.012], [-6.018, -8.538, 4.012], [-6.018, -2.846, 4.012], [-2.006, -2.846, 4.012], [-8.024, -6.986, 4.012], [-4.012, -6.986, 4.012], [-4.012, -1.294, 4.012], [-8.024, -1.294, 4.012], [-8.024, -5.692, 6.018], [-10.03, -10.09, 6.018], [-4.012, -5.692, 6.018], [-6.018, -10.09, 6.018], [-4.012, 0.0, 6.018], [-6.018, -4.398, 6.018], [-8.024, 0.0, 6.018], [-2.006, -4.398, 6.018], [-8.041, -1.366, 7.945], [-4.004, -1.363, 7.952], [-8.037, -6.978, 7.976], [-4.016, -6.977, 8.031], [-10.031, -8.523, 8.047], [-6.041, -8.526, 8.047], [-6.017, -2.883, 8.078], [-2.016, -2.917, 8.09], [-8.05, -0.037, 9.874], [-8.04, -5.576, 9.882], [-4.046, -0.187, 9.98], [-3.998, -5.596, 9.987], [-10.022, -10.196, 9.988], [-6.082, -10.178, 10.015], [-6.029, -4.337, 10.17], [-1.996, -4.279, 10.234], [-8.098, -7.11, 11.67], [-8.264, -1.14, 11.949], [-4.092, -1.677, 11.92], [-4.161, -6.998, 11.929], [-1.985, -2.79, 12.033], [-6.097, -8.829, 12.225], [-5.979, -3.366, 12.242], [-2.241, -0.162, 12.58], [-10.092, -9.596, 12.438], [-6.151, -5.875, 12.552], [-10.086, -6.948, 12.794], [-6.146, -0.974, 12.777], [-8.381, -4.639, 13.233], [-4.077, -10.96, 13.742], [-4.021, -3.242, 13.765], [-4.011, -5.733, 13.845], [-3.959, -8.351, 13.88], [-8.03, -2.181, 13.933], [-7.954, -9.729, 13.964], [-7.923, -7.185, 13.972], [-4.058, -0.762, 14.017], [-5.989, -4.538, 14.761], [-5.811, -9.648, 14.915], [-9.924, -10.89, 14.962], [-1.922, -3.356, 14.962], [-9.817, -8.397, 15.011], [-1.851, -0.825, 15.021], [-5.795, -7.077, 15.036], [-5.872, -2.094, 15.031], [-9.887, -5.869, 15.057], [-3.65, -7.112, 16.131], [-7.684, -5.847, 16.104], [-3.78, -4.577, 16.016], [-3.685, -9.643, 16.068], [-7.642, -8.38, 16.128], [-7.706, -0.79, 16.079], [-7.692, -10.918, 16.14], [-7.741, -3.338, 16.097], [-3.692, -2.071, 16.125], [-5.492, -8.365, 17.209], [-9.506, -7.125, 17.227], [-5.523, -5.834, 17.201], [-5.517, -10.886, 17.188], [-9.52, -9.643, 17.213], [-1.522, -2.051, 17.19], [-5.528, -0.78, 17.187], [-9.574, -4.591, 17.198], [-5.558, -3.325, 17.197], [-7.337, -9.628, 18.319], [-3.326, -8.38, 18.327], [-7.344, -7.104, 18.342], [-3.353, -0.779, 18.334], [-11.367, -10.898, 18.297], [-3.369, -3.32, 18.297], [-7.368, -2.033, 18.302], [-3.348, -5.843, 18.32], [-7.373, -4.581, 18.294], [-9.182, -10.899, 19.411], [-5.172, -9.619, 19.413], [-9.187, -8.386, 19.429], [-5.187, -2.047, 19.409], [-1.175, -0.755, 19.375], [-5.174, -4.573, 19.408], [-9.217, -3.297, 19.369], [-5.164, -7.103, 19.42], [-9.191, -5.839, 19.402], [-7.02, -0.772, 20.516], [-7.02, -10.852, 20.546], [-11.017, -9.662, 20.53], [-7.009, -3.309, 20.468], [-3.016, -2.018, 20.52], [-6.996, -5.813, 20.531], [-2.994, -4.558, 20.533], [-7.008, -8.349, 20.532], [-2.997, -7.115, 20.545]]}}, {"contact_face": "(100)", "contact_strains_percent": [0.3, -5.1], "area_angstrom2": 91.3, "formula": "Al24Cu105In28P52", "electron_barrier_eV": 1.18, "hole_barrier_eV": 1.06, "interface_energy_J_per_m2": 1.07, "k_mesh": [4, 2, 1], "largest_force_eV_per_angstrom": 0.059, "relaxation_settled": true, "thickest_mixed_layer_angstrom": 1.9, "contact_atoms": 105, "contact_atoms_over_3.6_angstrom_from_the_semiconductors": 58, "structure_from_the_learned_potential": {"lattice_angstrom": [[-8.024, 0.0, 0.0], [-4.012, -11.384, 0.0], [-1.52, -2.97, 38.972]], "species": ["Cu", "Cu", "Cu", "Cu", "Cu", "Cu", "Cu", "Cu", "Cu", "Cu", "Cu", "Cu", "Cu", "Cu", "Cu", "Cu", "Cu", "Cu", "Cu", "Cu", "Cu", "Cu", "Cu", "Cu", "Cu", "Cu", "Cu", "In", "In", "Cu", "P", "P", "P", "P", "In", "Cu", "In", "Cu", "P", "P", "P", "Al", "Al", "Al", "Al", "P", "In", "In", "In", "In", "P", "P", "P", "P", "Al", "P", "Al", "P", "Al", "P", "Al", "P", "In", "In", "In", "In", "P", "P", "P", "P", "Al", "P", "Al", "P", "Al", "P", "Al", "P", "In", "In", "In", "In", "P", "P", "P", "P", "Al", "P", "Al", "P", "Al", "P", "Al", "P", "In", "In", "In", "In", "P", "P", "P", "P", "Al", "P", "Al", "P", "Al", "P", "Al", "P", "P", "P", "P", "P", "In", "In", "In", "In", "P", "Al", "Al", "Al", "Al", "P", "P", "P", "Cu", "In", "Cu", "P", "P", "Cu", "P", "P", "Cu", "In", "In", "In", "Cu", "Cu", "Cu", "Cu", "Cu", "Cu", "Cu", "Cu", "Cu", "Cu", "Cu", "Cu", "Cu", "Cu", "Cu", "Cu", "Cu", "Cu", "Cu", "Cu", "Cu", "Cu", "Cu", "Cu", "Cu", "Cu", "Cu", "Cu", "Cu", "Cu", "Cu", "Cu", "Cu", "Cu", "Cu", "Cu", "Cu", "Cu", "Cu", "Cu", "Cu", "Cu", "Cu", "Cu", "Cu", "Cu", "Cu", "Cu", "Cu", "Cu", "Cu", "Cu", "Cu", "Cu", "Cu", "Cu", "Cu", "Cu", "Cu", "Cu", "Cu", "Cu", "Cu", "Cu", "Cu", "Cu", "Cu", "Cu", "Cu", "Cu", "Cu"], "cartesian_positions_angstrom": [[-7.478, -10.44, -16.045], [-8.206, -0.562, -15.908], [-6.619, -5.175, -15.875], [-7.424, -2.837, -15.877], [-5.007, -9.723, -15.901], [-2.617, -1.252, -15.891], [-8.279, -8.166, -15.87], [-5.812, -7.441, -15.856], [-10.653, -8.936, -15.849], [-5.786, 0.183, -15.875], [-5.03, -2.059, -15.854], [-4.176, -4.36, -15.814], [-9.073, -5.863, -15.79], [-1.825, -3.539, -15.798], [-3.398, -6.676, -15.788], [-6.682, -9.165, -14.251], [-5.813, -3.717, -14.127], [-1.123, -1.953, -14.056], [-7.416, -6.653, -14.059], [-8.168, -4.266, -13.996], [-6.699, -1.267, -14.02], [-4.183, -8.408, -13.935], [-3.591, -2.559, -13.94], [-4.98, -6.012, -13.949], [-9.767, -7.455, -13.881], [-3.797, -0.101, -13.888], [-4.854, -10.864, -13.637], [-2.611, -4.91, -13.474], [-10.046, -10.126, -13.427], [-6.645, -5.248, -12.198], [-8.158, -1.205, -12.079], [-3.929, -6.948, -12.038], [-8.063, -7.193, -11.945], [-3.722, -1.325, -11.939], [-5.94, -8.724, -11.887], [-1.89, -2.785, -11.858], [-5.925, -2.594, -11.796], [-10.092, -8.231, -11.546], [-10.014, -10.048, -10.201], [-2.001, -4.308, -10.189], [-6.037, -4.453, -10.022], [-7.985, 0.016, -10.022], [-3.944, -5.663, -10.014], [-8.134, -5.718, -10.021], [-4.004, 0.016, -10.006], [-5.985, -10.127, -9.857], [-10.025, -8.589, -8.093], [-2.005, -2.877, -8.089], [-6.031, -2.824, -7.999], [-6.003, -8.468, -7.964], [-8.028, -1.299, -8.029], [-3.973, -6.974, -8.018], [-4.01, -1.303, -8.017], [-8.044, -6.988, -8.007], [-8.024, -5.692, -6.018], [-10.03, -10.09, -6.018], [-4.012, -5.692, -6.018], [-6.018, -10.09, -6.018], [-4.012, 0.0, -6.018], [-6.018, -4.398, -6.018], [-8.024, 0.0, -6.018], [-2.006, -4.398, -6.018], [-10.03, -8.538, -4.012], [-6.018, -8.538, -4.012], [-6.018, -2.846, -4.012], [-2.006, -2.846, -4.012], [-8.024, -6.986, -4.012], [-4.012, -6.986, -4.012], [-4.012, -1.294, -4.012], [-8.024, -1.294, -4.012], [-8.024, -5.692, -2.006], [-10.03, -10.09, -2.006], [-4.012, -5.692, -2.006], [-6.018, -10.09, -2.006], [-4.012, 0.0, -2.006], [-6.018, -4.398, -2.006], [-8.024, 0.0, -2.006], [-2.006, -4.398, -2.006], [-10.03, -8.538, 0.0], [-6.018, -8.538, 0.0], [-6.018, -2.846, 0.0], [-2.006, -2.846, 0.0], [-8.024, -6.986, 0.0], [-4.012, -6.986, 0.0], [-4.012, -1.294, 0.0], [-8.024, -1.294, 0.0], [-8.024, -5.692, 2.006], [-10.03, -10.09, 2.006], [-4.012, -5.692, 2.006], [-6.018, -10.09, 2.006], [-4.012, 0.0, 2.006], [-6.018, -4.398, 2.006], [-8.024, 0.0, 2.006], [-2.006, -4.398, 2.006], [-10.03, -8.538, 4.012], [-6.018, -8.538, 4.012], [-6.018, -2.846, 4.012], [-2.006, -2.846, 4.012], [-8.024, -6.986, 4.012], [-4.012, -6.986, 4.012], [-4.012, -1.294, 4.012], [-8.024, -1.294, 4.012], [-8.024, -5.692, 6.018], [-10.03, -10.09, 6.018], [-4.012, -5.692, 6.018], [-6.018, -10.09, 6.018], [-4.012, 0.0, 6.018], [-6.018, -4.398, 6.018], [-8.024, 0.0, 6.018], [-2.006, -4.398, 6.018], [-3.99, -7.043, 7.958], [-8.027, -7.052, 7.962], [-8.068, -1.259, 8.039], [-3.997, -1.258, 8.044], [-6.042, -2.758, 7.96], [-6.005, -8.575, 8.081], [-10.024, -8.602, 8.08], [-2.018, -2.871, 8.089], [-6.058, -4.555, 9.85], [-3.959, -5.73, 9.916], [-8.151, -5.81, 9.961], [-8.057, 0.095, 10.028], [-3.947, 0.089, 10.05], [-2.006, -4.392, 10.134], [-10.03, -10.052, 10.188], [-5.996, -9.941, 10.212], [-10.181, -8.191, 11.492], [-5.902, -2.756, 11.617], [-1.863, -2.842, 11.775], [-3.746, -1.46, 11.835], [-4.103, -7.009, 11.919], [-6.014, -8.351, 11.878], [-8.089, -7.276, 11.918], [-8.059, -1.363, 11.924], [-6.438, -5.475, 11.991], [-10.322, -10.198, 13.244], [-2.547, -4.975, 13.316], [-5.624, -10.627, 13.48], [-7.807, -9.072, 13.54], [-4.128, -0.244, 13.785], [-8.085, -4.225, 13.801], [-4.142, -8.361, 13.821], [-9.716, -7.445, 13.825], [-6.561, -1.344, 13.854], [-3.465, -2.607, 13.852], [-4.911, -6.0, 13.875], [-1.009, -1.89, 13.915], [-7.35, -6.584, 13.957], [-5.726, -3.736, 14.006], [-1.764, -3.472, 15.644], [-9.02, -5.774, 15.663], [-3.336, -6.649, 15.689], [-7.337, -10.261, 15.71], [-9.696, -11.146, 15.718], [-10.549, -8.889, 15.722], [-5.769, -7.412, 15.734], [-4.951, -2.032, 15.708], [-4.1, -4.337, 15.707], [-2.546, -1.155, 15.708], [-8.105, -0.482, 15.731], [-7.363, -2.804, 15.728], [-6.563, -5.138, 15.768], [-8.197, -8.044, 15.792], [-4.889, -9.61, 15.815], [-6.552, -8.844, 17.609], [-4.131, -8.103, 17.614], [-9.772, -7.32, 17.59], [-7.37, -6.583, 17.607], [-4.118, -0.476, 17.558], [-5.729, -11.104, 17.58], [-11.317, -10.377, 17.584], [-8.955, -9.595, 17.586], [-5.749, -3.565, 17.551], [-3.339, -2.769, 17.533], [-0.936, -2.01, 17.547], [-6.528, -1.272, 17.562], [-4.932, -5.842, 17.556], [-2.541, -5.053, 17.537], [-8.184, -4.311, 17.537], [-4.926, -9.607, 19.448], [-10.553, -8.845, 19.446], [-8.154, -8.091, 19.452], [-5.738, -7.337, 19.441], [-2.525, -1.254, 19.388], [-8.147, -0.501, 19.4], [-9.747, -11.124, 19.418], [-7.337, -10.357, 19.433], [-4.141, -4.304, 19.386], [-1.734, -3.538, 19.387], [-7.358, -2.79, 19.37], [-4.937, -2.019, 19.38], [-3.34, -6.574, 19.43], [-8.966, -5.82, 19.429], [-6.554, -5.074, 19.399], [-11.365, -10.36, 21.277], [-8.959, -9.615, 21.272], [-6.516, -8.856, 21.302], [-4.128, -8.081, 21.316], [-0.911, -2.026, 21.247], [-6.577, -1.257, 21.217], [-4.133, -0.494, 21.227], [-5.739, -11.14, 21.261], [-2.539, -5.054, 21.246], [-8.144, -4.303, 21.235], [-5.757, -3.555, 21.191], [-3.319, -2.776, 21.205], [-9.766, -7.337, 21.31], [-7.341, -6.582, 21.282], [-4.94, -5.812, 21.279]]}, "structure_relaxed_in_r2scan": {"lattice_angstrom": [[-8.024, 0.0, 0.0], [-4.012, -11.384, 0.0], [-1.497, -2.981, 39.019]], "species": ["Cu", "Cu", "Cu", "Cu", "Cu", "Cu", "Cu", "Cu", "Cu", "Cu", "Cu", "Cu", "Cu", "Cu", "Cu", "Cu", "Cu", "Cu", "Cu", "Cu", "Cu", "Cu", "Cu", "Cu", "Cu", "Cu", "Cu", "In", "In", "Cu", "P", "P", "P", "P", "In", "Cu", "In", "Cu", "P", "P", "P", "Al", "Al", "Al", "Al", "P", "In", "In", "In", "In", "P", "P", "P", "P", "Al", "P", "Al", "P", "Al", "P", "Al", "P", "In", "In", "In", "In", "P", "P", "P", "P", "Al", "P", "Al", "P", "Al", "P", "Al", "P", "In", "In", "In", "In", "P", "P", "P", "P", "Al", "P", "Al", "P", "Al", "P", "Al", "P", "In", "In", "In", "In", "P", "P", "P", "P", "Al", "P", "Al", "P", "Al", "P", "Al", "P", "P", "P", "P", "P", "In", "In", "In", "In", "P", "Al", "Al", "Al", "Al", "P", "P", "P", "Cu", "In", "Cu", "P", "P", "Cu", "P", "P", "Cu", "In", "In", "In", "Cu", "Cu", "Cu", "Cu", "Cu", "Cu", "Cu", "Cu", "Cu", "Cu", "Cu", "Cu", "Cu", "Cu", "Cu", "Cu", "Cu", "Cu", "Cu", "Cu", "Cu", "Cu", "Cu", "Cu", "Cu", "Cu", "Cu", "Cu", "Cu", "Cu", "Cu", "Cu", "Cu", "Cu", "Cu", "Cu", "Cu", "Cu", "Cu", "Cu", "Cu", "Cu", "Cu", "Cu", "Cu", "Cu", "Cu", "Cu", "Cu", "Cu", "Cu", "Cu", "Cu", "Cu", "Cu", "Cu", "Cu", "Cu", "Cu", "Cu", "Cu", "Cu", "Cu", "Cu", "Cu", "Cu", "Cu", "Cu", "Cu", "Cu", "Cu"], "cartesian_positions_angstrom": [[-7.495, -10.445, -16.051], [-8.225, -0.566, -15.914], [-6.63, -5.17, -15.867], [-7.45, -2.841, -15.872], [-5.018, -9.728, -15.905], [-2.632, -1.264, -15.909], [-8.282, -8.168, -15.858], [-5.821, -7.435, -15.858], [-10.665, -8.941, -15.852], [-5.8, 0.177, -15.89], [-5.046, -2.062, -15.861], [-4.205, -4.366, -15.817], [-9.083, -5.862, -15.791], [-1.848, -3.55, -15.78], [-3.411, -6.672, -15.795], [-6.67, -9.186, -14.248], [-5.827, -3.693, -14.126], [-1.158, -1.938, -14.049], [-7.427, -6.643, -14.053], [-8.177, -4.249, -13.966], [-6.712, -1.254, -14.026], [-4.178, -8.411, -13.943], [-3.616, -2.573, -13.937], [-5.007, -6.006, -13.933], [-9.787, -7.452, -13.894], [-3.718, -0.102, -13.878], [-4.824, -10.863, -13.635], [-2.621, -4.914, -13.473], [-9.974, -10.124, -13.455], [-6.665, -5.191, -12.197], [-8.179, -1.205, -12.078], [-3.875, -6.95, -12.052], [-8.035, -7.188, -11.94], [-3.687, -1.337, -11.947], [-5.919, -8.717, -11.889], [-1.879, -2.813, -11.848], [-5.928, -2.561, -11.796], [-10.057, -8.268, -11.561], [-10.003, -10.064, -10.191], [-1.995, -4.326, -10.172], [-6.033, -4.448, -10.026], [-7.983, 0.01, -10.022], [-3.947, -5.666, -10.017], [-8.119, -5.722, -10.005], [-3.989, 0.009, -10.006], [-5.974, -10.131, -9.86], [-10.026, -8.593, -8.084], [-2.001, -2.88, -8.08], [-6.028, -2.823, -7.998], [-6.003, -8.475, -7.969], [-8.027, -1.303, -8.027], [-3.973, -6.977, -8.024], [-4.005, -1.309, -8.017], [-8.046, -6.997, -8.003], [-8.024, -5.692, -6.018], [-10.03, -10.09, -6.018], [-4.012, -5.692, -6.018], [-6.018, -10.09, -6.018], [-4.012, 0.0, -6.018], [-6.018, -4.398, -6.018], [-8.024, 0.0, -6.018], [-2.006, -4.398, -6.018], [-10.03, -8.538, -4.012], [-6.018, -8.538, -4.012], [-6.018, -2.846, -4.012], [-2.006, -2.846, -4.012], [-8.024, -6.986, -4.012], [-4.012, -6.986, -4.012], [-4.012, -1.294, -4.012], [-8.024, -1.294, -4.012], [-8.024, -5.692, -2.006], [-10.03, -10.09, -2.006], [-4.012, -5.692, -2.006], [-6.018, -10.09, -2.006], [-4.012, 0.0, -2.006], [-6.018, -4.398, -2.006], [-8.024, 0.0, -2.006], [-2.006, -4.398, -2.006], [-10.03, -8.538, 0.0], [-6.018, -8.538, 0.0], [-6.018, -2.846, 0.0], [-2.006, -2.846, 0.0], [-8.024, -6.986, 0.0], [-4.012, -6.986, 0.0], [-4.012, -1.294, 0.0], [-8.024, -1.294, 0.0], [-8.024, -5.692, 2.006], [-10.03, -10.09, 2.006], [-4.012, -5.692, 2.006], [-6.018, -10.09, 2.006], [-4.012, 0.0, 2.006], [-6.018, -4.398, 2.006], [-8.024, 0.0, 2.006], [-2.006, -4.398, 2.006], [-10.03, -8.538, 4.012], [-6.018, -8.538, 4.012], [-6.018, -2.846, 4.012], [-2.006, -2.846, 4.012], [-8.024, -6.986, 4.012], [-4.012, -6.986, 4.012], [-4.012, -1.294, 4.012], [-8.024, -1.294, 4.012], [-8.024, -5.692, 6.018], [-10.03, -10.09, 6.018], [-4.012, -5.692, 6.018], [-6.018, -10.09, 6.018], [-4.012, 0.0, 6.018], [-6.018, -4.398, 6.018], [-8.024, 0.0, 6.018], [-2.006, -4.398, 6.018], [-3.99, -7.038, 7.964], [-8.032, -7.049, 7.969], [-8.069, -1.264, 8.038], [-3.994, -1.263, 8.043], [-6.04, -2.756, 7.961], [-6.006, -8.568, 8.062], [-10.026, -8.601, 8.068], [-2.017, -2.871, 8.072], [-6.051, -4.544, 9.855], [-3.961, -5.725, 9.918], [-8.147, -5.792, 9.953], [-8.063, 0.098, 10.015], [-3.937, 0.097, 10.032], [-2.01, -4.389, 10.128], [-10.025, -10.066, 10.17], [-5.991, -9.926, 10.192], [-10.147, -8.226, 11.496], [-5.9, -2.714, 11.619], [-1.851, -2.869, 11.786], [-3.714, -1.445, 11.838], [-4.047, -7.007, 11.931], [-5.986, -8.334, 11.869], [-8.069, -7.268, 11.919], [-8.086, -1.33, 11.934], [-6.523, -5.379, 12.008], [-10.316, -10.193, 13.242], [-2.565, -4.972, 13.326], [-5.62, -10.626, 13.438], [-7.804, -9.049, 13.521], [-4.117, -0.232, 13.774], [-8.097, -4.204, 13.751], [-4.14, -8.368, 13.812], [-9.739, -7.442, 13.818], [-6.539, -1.332, 13.863], [-3.502, -2.613, 13.843], [-4.932, -6.004, 13.841], [-1.025, -1.895, 13.914], [-7.367, -6.567, 13.948], [-5.742, -3.731, 13.993], [-1.778, -3.492, 15.617], [-9.022, -5.784, 15.663], [-3.354, -6.642, 15.682], [-7.316, -10.26, 15.703], [-9.677, -11.133, 15.714], [-10.556, -8.881, 15.717], [-5.773, -7.412, 15.721], [-4.958, -2.032, 15.719], [-4.123, -4.34, 15.702], [-2.541, -1.166, 15.715], [-8.1, -0.483, 15.732], [-7.373, -2.811, 15.717], [-6.565, -5.134, 15.757], [-8.203, -8.052, 15.779], [-4.888, -9.614, 15.798], [-6.551, -8.848, 17.613], [-4.138, -8.108, 17.607], [-9.779, -7.327, 17.592], [-7.372, -6.588, 17.602], [-4.109, -0.477, 17.568], [-5.72, -11.101, 17.588], [-11.309, -10.375, 17.585], [-8.955, -9.597, 17.591], [-5.756, -3.57, 17.567], [-3.342, -2.777, 17.532], [-0.938, -2.021, 17.541], [-6.528, -1.273, 17.563], [-4.935, -5.842, 17.565], [-2.546, -5.056, 17.546], [-8.191, -4.318, 17.532], [-4.911, -9.606, 19.474], [-10.548, -8.847, 19.469], [-8.152, -8.097, 19.468], [-5.734, -7.337, 19.45], [-2.514, -1.257, 19.401], [-8.145, -0.504, 19.409], [-9.746, -11.129, 19.439], [-7.338, -10.358, 19.457], [-4.143, -4.31, 19.416], [-1.733, -3.545, 19.408], [-7.364, -2.796, 19.384], [-4.932, -2.022, 19.392], [-3.34, -6.579, 19.438], [-8.974, -5.83, 19.443], [-6.566, -5.084, 19.416], [-11.357, -10.371, 21.319], [-8.952, -9.618, 21.313], [-6.503, -8.855, 21.33], [-4.118, -8.08, 21.346], [-0.904, -2.031, 21.275], [-6.568, -1.266, 21.245], [-4.129, -0.501, 21.261], [-5.734, -11.143, 21.294], [-2.542, -5.073, 21.281], [-8.144, -4.313, 21.269], [-5.753, -3.562, 21.215], [-3.309, -2.781, 21.234], [-9.764, -7.346, 21.35], [-7.35, -6.594, 21.308], [-4.949, -5.826, 21.315]]}}], "notes_on_the_results": {"notes": ["in cell 2 the two interfaces together are rich in the semiconductor's anions, as the search could choose among a face's endings and add atoms; a real contact with fewer to draw on could have another barrier", "in 1 of its 4 cells the two crystals have mixed, so the interface isn't abrupt: the barrier there is that of the mixed layer found, and not of the contact's own crystal and face, and the interface energy includes the heat of that reaction, as far as this thin cell and short search let it go", "the search could add or remove atoms at the chemical potentials given, as if from a reservoir, and the interface energy includes what that gained; had the two crystals been their only source, with pure elements left over or the alloy's proportions shifted, the same cells would give 1.08 J/m², or less if those elements reacted in turn"]}, "run_times": ["structure search with the learned potential PET-MAD, 8 runs (148 to 217 atoms): 556 to 1,288 s each on 16 vCPUs (AMD EPYC, Intel Xeon).", "r²SCAN relaxation in our DFT code, 4 runs (148 to 217 atoms): 124 to 537 s each on 16 vCPUs (AMD EPYC, Intel Xeon).", "r²SCAN single point in our DFT code (217 atoms): 684 s on 60 vCPUs (AMD EPYC).", "r²SCAN single point in our DFT code, 2 runs (148 to 199 atoms): 154 to 275 s each on 16 vCPUs (AMD EPYC, Intel Xeon).", "r²SCAN single point in our DFT code (209 atoms): 244 s on 60 vCPUs (AMD EPYC)."]}